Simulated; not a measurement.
{"material": "amorphous SiO₂/largely crystalline HfO₂ with an oxide layer of 75% Gd and 25% Ca", "family": "dipole layers between amorphous silica and largely crystalline hafnia", "design": {"dopant": "Gd", "codopant": "Ca", "share": 25}, "added_cations_1e14_per_cm2": {"Ca": 1.81, "Gd": 5.44}, "method": "Learned potentials made this structure. NEP89 quenched the two films, and PET-MAD relaxed them, and then, with every mass set to 25 u, melted the middle of the stack at 5000 K, held it at 3200 K for 4.5 ps, cooled it to 1400 K in 9 ps and then to 100 K, and relaxed it. r²SCAN in VASP at 420 eV (PAW, Γ point, dipole correction) then relaxed it for up to 12 steps, towards 0.12 eV/Å. Atoms tagged 0 stayed where the potentials put them, and those tagged 2 moved as one body. A threshold shift is the vacuum step of a blank, which is the same stack with a layer of HfO₂, less this stack's. The learned potential is poor for open 4f shells, so it melted Y in place of Gd, and only the DFT relaxation tells the two apart. There Gd is trivalent, with its 4f electrons held in the core, so their levels are left out of the gap. Our DFT code has no PAW file of Eu, Gd or Yb with 4f in the core, so VASP calculated these cells. The undoped ones are our DFT code's.", "check_against_measurements": "This method missed its check: for six elements, differences between mean shifts were 0.32 V off, where 0.25 was allowed and predicting no change gives 0.44. That supports a large change's direction, and not its size. The other quantities are unchecked. No measured shift was compared for Ca. Measured with Gd alone, in other stacks: about −0.35 V from a cap of unknown dose, though +0.11 V without the gate's silicon overlayer (Caraveo-Frescas et al., Applied Physics Letters, 2012).", "limits": "There is no silicon channel, gate metal or fixed charge, and the layer was put at the interface by hand. The potentials have no explicit long-range electrostatics. PET-MAD's energies favour large dipoles more than r²SCAN's do, so it probably exaggerates differences between layers. The slab's free faces can set its gap. The melt's height is fixed by an assumed volume for each oxide, which the added thickness mostly repeats.", "note": "This is one small glass. Its step scatters from glass to glass by 0.6 to 1.2 V, depending on the layer, so only the mean of many is a prediction. A state's shares are of its weight inside VASP's PAW spheres, and another division would give other shares.", "zero_of_the_shifts": "The blank only adds HfO₂ to HfO₂, which should shift nothing, yet its vacuum step lies 0.26 ± 0.05 V from that of the stack with no layer, for an unknown cause. So the zero of these shifts is unsure by about that much, and those from the blank were mostly more negative than the measured ones.", "threshold_shift_of_all_cells_V": {"mean": -0.67, "standard_error": 0.079, "cells": 127, "mean_from_the_stack_with_no_layer": -0.409}, "r2SCAN": {"vacuum_step_hafnia_less_silica_eV": -2.799, "slab_gap_eV": 3.182, "highest_filled_state_shares": {"Si": 0.0, "O": 0.9, "Hf": 0.01, "Gd": 0.09, "Ca": 0.0}, "lowest_empty_state_shares": {"Si": 0.0, "O": 0.15, "Hf": 0.85, "Gd": 0.0, "Ca": 0.0}, "threshold_shift_V": 0.397, "largest_force_left_eV_per_angstrom": 0.151, "dopants": {"Ca": {"effective_coordination_number": 5.56, "oxygen_bond_angstrom": 2.37, "share_of_its_oxygens_on_Si": 0.58, "share_of_its_oxygens_on_Hf": 0.5}, "Gd": {"effective_coordination_number": 5.26, "oxygen_bond_angstrom": 2.263, "share_of_its_oxygens_on_Si": 0.37, "share_of_its_oxygens_on_Hf": 0.67}}, "Si_O_Si_bridges": 42, "oxygens_on_one_Si": 12, "O_O_bonds": 0}, "structure_from_the_learned_potentials": {"cell_angstrom": [10.5, 10.5, 29.0], "elements": "Si O O O O O Si Si Si O O Si O O O O Si O Si O O Si Si O O O Si O O Si O O Si Si O Si O Si O O Si Si Si O O O O O Si O O O O O O O O O Si O O O Si O Si O Si O O O Si O Hf Hf Hf O O O O O O O O O O O O Hf Hf Hf O O Hf Hf Hf O Hf Hf O Hf Hf O O O O O Hf O O O Hf Hf O Hf O O O Hf O Hf O O O O O O O O Hf O O O O O O Hf Hf Hf O Hf O O O O O Gd O Gd O O Gd Gd Ca O O Ca Gd O O O O Gd O", "tags": "1110001011101001010110000001010001111000110010010101001010110110100101012222112221122111111211222121212111221111211122122111122222122121222111221111111111111111111", "positions_angstrom": [[9.682, 5.048, 11.312], [9.152, 4.963, 9.765], [4.152, 10.213, 9.757], [1.648, 9.165, 5.593], [3.771, 7.743, 5.215], [7.476, 1.032, 5.856], [2.494, 2.002, 13.326], [8.667, 5.42, 8.269], [10.389, 3.624, 13.75], [10.321, 10.154, 12.741], [4.283, 3.393, 11.019], [5.131, 8.196, 6.002], [1.594, 9.206, 10.878], [7.151, 5.95, 8.149], [3.136, 3.356, 7.158], [7.177, 6.915, 10.492], [9.757, 3.975, 6.246], [0.051, 5.149, 14.232], [4.71, 3.02, 7.13], [2.205, 2.158, 11.736], [2.063, 3.992, 9.563], [0.182, 9.459, 6.209], [2.316, 7.725, 5.911], [6.136, 0.165, 7.878], [9.752, 8.157, 5.871], [8.655, 4.036, 7.435], [6.038, 0.501, 6.318], [2.755, 0.659, 14.198], [9.465, 2.635, 5.441], [2.668, 3.618, 11.059], [4.958, 1.707, 6.192], [1.26, 6.576, 5.492], [10.224, 6.617, 6.056], [3.267, 9.122, 10.664], [5.793, 5.883, 12.533], [5.585, 2.949, 10.188], [6.234, 2.239, 15.313], [5.891, 5.716, 7.16], [1.317, 1.88, 8.46], [0.708, 3.971, 6.964], [5.765, 0.055, 9.504], [6.881, 5.584, 11.379], [0.189, 0.71, 8.618], [9.818, 6.382, 7.628], [9.264, 8.705, 10.812], [0.458, 9.828, 7.785], [9.933, 0.17, 5.493], [6.121, 1.424, 10.402], [9.016, 1.282, 6.209], [2.535, 4.732, 12.227], [6.062, 6.858, 5.986], [10.378, 0.467, 10.166], [9.345, 1.273, 7.83], [4.539, 5.926, 8.052], [3.517, 7.688, 9.866], [2.402, 7.455, 7.521], [10.422, 7.902, 14.067], [9.585, 5.311, 5.318], [0.026, 9.697, 11.172], [7.275, 8.38, 12.601], [4.741, 8.423, 7.573], [1.266, 2.756, 14.118], [10.056, 9.463, 14.219], [5.104, 2.772, 8.674], [7.647, 8.41, 11.043], [5.697, 9.625, 5.495], [1.774, 3.389, 8.029], [10.145, 3.654, 12.109], [5.662, 4.224, 6.56], [0.415, 10.175, 15.406], [3.788, 7.325, 8.328], [6.755, 9.441, 10.139], [4.425, 4.507, 23.345], [7.925, 9.76, 23.364], [6.175, 1.843, 22.249], [7.925, 0.728, 21.971], [4.339, 4.888, 16.01], [8.782, 9.783, 19.453], [6.177, 8.465, 23.733], [4.426, 3.254, 21.76], [7.929, 8.509, 21.778], [5.665, 8.439, 17.742], [1.632, 6.095, 17.449], [6.173, 5.654, 23.778], [6.172, 0.408, 23.785], [3.876, 1.13, 16.939], [6.319, 4.488, 20.289], [4.491, 8.041, 19.337], [4.252, 1.3, 18.911], [6.962, 9.186, 16.164], [6.186, 7.484, 20.21], [4.425, 0.727, 21.963], [8.036, 7.854, 19.388], [0.984, 6.403, 19.269], [4.425, 9.761, 23.36], [0.925, 0.728, 21.964], [0.925, 4.508, 23.351], [4.447, 4.621, 20.068], [4.427, 8.506, 21.777], [7.865, 2.956, 16.032], [7.924, 4.507, 23.349], [3.477, 6.781, 13.953], [2.675, 0.411, 23.781], [0.636, 0.811, 18.344], [5.488, 9.906, 14.927], [9.653, 7.019, 20.182], [2.677, 7.097, 22.258], [9.672, 3.215, 23.724], [10.257, 4.6, 19.381], [7.522, 4.819, 15.782], [4.616, 1.149, 15.093], [0.924, 2.891, 19.348], [9.678, 8.467, 23.734], [8.003, 1.064, 19.13], [3.604, 9.869, 19.255], [7.884, 0.503, 17.205], [7.926, 5.982, 21.965], [9.674, 1.846, 22.253], [2.664, 7.305, 20.154], [9.677, 7.098, 22.259], [2.677, 5.656, 23.778], [1.623, 3.207, 17.483], [9.556, 2.085, 20.111], [8.309, 8.154, 17.403], [2.325, 4.619, 19.63], [2.676, 3.215, 23.716], [0.92, 3.255, 21.767], [9.676, 0.41, 23.785], [2.675, 1.844, 22.247], [7.925, 3.255, 21.764], [4.362, 3.312, 18.58], [9.675, 5.655, 23.779], [0.927, 5.98, 21.964], [2.59, 1.738, 20.091], [0.926, 8.506, 21.777], [8.213, 4.348, 19.641], [0.925, 9.762, 23.36], [6.176, 7.098, 22.257], [6.174, 3.213, 23.718], [2.981, 4.698, 17.446], [4.423, 6.049, 18.561], [7.718, 5.915, 18.589], [4.426, 5.98, 21.96], [2.675, 8.468, 23.731], [0.23, 6.212, 11.451], [9.949, 9.609, 17.283], [8.288, 5.352, 12.2], [1.425, 6.565, 13.172], [6.54, 7.427, 15.272], [9.308, 2.817, 14.684], [6.129, 6.064, 16.912], [1.456, 9.877, 19.865], [1.527, 1.399, 16.156], [3.938, 2.673, 13.774], [3.915, 9.084, 12.104], [8.52, 6.582, 14.212], [5.213, 8.097, 13.43], [7.968, 3.018, 18.157], [8.568, 9.467, 14.957], [6.588, 4.195, 10.534], [6.101, 1.268, 19.819], [4.305, 4.848, 13.711], [0.726, 8.381, 18.565]]}, "structure_after_r2SCAN": {"cell_angstrom": [10.5, 10.5, 29.0], "elements": "Si O O O O O Si Si Si O O Si O O O O Si O Si O O Si Si O O O Si O O Si O O Si Si O Si O Si O O Si Si Si O O O O O Si O O O O O O O O O Si O O O Si O Si O Si O O O Si O Hf Hf Hf O O O O O O O O O O O O Hf Hf Hf O O Hf Hf Hf O Hf Hf O Hf Hf O O O O O Hf O O O Hf Hf O Hf O O O Hf O Hf O O O O O O O O Hf O O O O O O Hf Hf Hf O Hf O O O O O Gd O Gd O O Gd Gd Ca O O Ca Gd O O O O Gd O", "tags": "1110001011101001010110000001010001111000110010010101001010110110100101012222112221122111111211222121212111221111211122122111122222122121222111221111111111111111111", "positions_angstrom": [[9.735, 5.023, 11.254], [9.176, 4.939, 9.735], [4.134, 10.227, 9.696], [1.648, 9.165, 5.593], [3.771, 7.743, 5.215], [7.476, 1.032, 5.856], [2.476, 1.924, 13.166], [8.667, 5.42, 8.269], [10.395, 3.562, 13.637], [10.317, 10.088, 12.614], [4.322, 3.45, 11.012], [5.131, 8.196, 6.002], [1.578, 9.203, 10.739], [7.151, 5.95, 8.149], [3.136, 3.356, 7.158], [7.261, 6.891, 10.408], [9.757, 3.975, 6.246], [0.071, 5.076, 14.151], [4.71, 3.02, 7.13], [2.225, 2.118, 11.578], [2.079, 4.027, 9.531], [0.182, 9.459, 6.209], [2.316, 7.725, 5.911], [6.136, 0.165, 7.878], [9.752, 8.157, 5.871], [8.655, 4.036, 7.435], [6.038, 0.501, 6.318], [2.758, 0.578, 14.027], [9.465, 2.635, 5.441], [2.687, 3.614, 10.996], [4.958, 1.707, 6.192], [1.26, 6.576, 5.492], [10.224, 6.617, 6.056], [3.244, 9.147, 10.599], [5.865, 5.899, 12.412], [5.608, 2.939, 10.171], [6.201, 2.236, 15.031], [5.891, 5.716, 7.16], [1.317, 1.88, 8.46], [0.708, 3.971, 6.964], [5.752, 0.046, 9.48], [6.957, 5.559, 11.282], [0.189, 0.71, 8.618], [9.818, 6.382, 7.628], [9.285, 8.687, 10.636], [0.458, 9.828, 7.785], [9.933, 0.17, 5.493], [6.099, 1.402, 10.407], [9.016, 1.282, 6.209], [2.509, 4.687, 12.192], [6.062, 6.858, 5.986], [10.354, 0.505, 10.159], [9.345, 1.273, 7.83], [4.539, 5.926, 8.052], [3.546, 7.688, 9.873], [2.402, 7.455, 7.521], [10.371, 7.873, 14.038], [9.585, 5.311, 5.318], [0.024, 9.668, 11.05], [7.4, 8.347, 12.519], [4.741, 8.423, 7.573], [1.247, 2.661, 13.969], [10.048, 9.449, 14.088], [5.104, 2.772, 8.674], [7.694, 8.392, 10.945], [5.697, 9.625, 5.495], [1.774, 3.389, 8.029], [10.18, 3.605, 11.999], [5.662, 4.224, 6.56], [0.455, 10.192, 15.213], [3.788, 7.325, 8.328], [6.715, 9.409, 10.121], [4.377, 4.593, 23.065], [7.877, 9.845, 23.084], [6.127, 1.928, 21.969], [7.877, 0.813, 21.691], [4.317, 4.86, 15.831], [8.688, 9.868, 19.213], [6.129, 8.551, 23.453], [4.378, 3.34, 21.481], [7.881, 8.594, 21.498], [5.641, 8.533, 17.517], [1.586, 6.147, 17.204], [6.125, 5.74, 23.498], [6.124, 0.494, 23.505], [3.905, 1.182, 16.737], [6.281, 4.618, 20.04], [4.454, 8.116, 19.056], [4.23, 1.389, 18.692], [6.945, 9.213, 15.951], [6.13, 7.568, 19.953], [4.377, 0.812, 21.683], [7.984, 7.928, 19.153], [0.937, 6.467, 19.006], [4.376, 9.847, 23.08], [0.877, 0.814, 21.684], [0.877, 4.594, 23.071], [4.413, 4.709, 19.814], [4.379, 8.592, 21.497], [7.815, 2.877, 15.825], [7.876, 4.592, 23.069], [3.561, 6.749, 13.805], [2.627, 0.497, 23.501], [0.575, 0.912, 18.14], [5.496, 9.892, 14.716], [9.612, 7.108, 19.93], [2.629, 7.182, 21.978], [9.624, 3.301, 23.444], [10.213, 4.678, 19.115], [7.486, 4.752, 15.574], [4.604, 1.111, 14.88], [0.88, 2.972, 19.104], [9.63, 8.553, 23.454], [7.954, 1.157, 18.913], [3.608, 9.955, 18.987], [7.791, 0.636, 16.987], [7.878, 6.068, 21.685], [9.626, 1.931, 21.973], [2.612, 7.406, 19.891], [9.628, 7.184, 21.979], [2.629, 5.741, 23.498], [1.592, 3.262, 17.263], [9.508, 2.182, 19.864], [8.272, 8.221, 17.2], [2.287, 4.707, 19.382], [2.628, 3.301, 23.436], [0.872, 3.34, 21.487], [9.628, 0.496, 23.505], [2.627, 1.93, 21.967], [7.876, 3.341, 21.484], [4.321, 3.389, 18.357], [9.627, 5.741, 23.499], [0.879, 6.065, 21.685], [2.556, 1.824, 19.835], [0.877, 8.591, 21.497], [8.181, 4.419, 19.396], [0.877, 9.848, 23.08], [6.128, 7.183, 21.977], [6.126, 3.299, 23.438], [2.932, 4.754, 17.222], [4.357, 6.131, 18.321], [7.712, 5.993, 18.37], [4.378, 6.066, 21.68], [2.627, 8.553, 23.451], [0.265, 6.202, 11.407], [9.901, 9.691, 17.053], [8.337, 5.302, 12.137], [1.453, 6.571, 13.153], [6.573, 7.448, 15.105], [9.291, 2.748, 14.537], [6.112, 6.041, 16.692], [1.462, 9.93, 19.611], [1.555, 1.41, 15.982], [3.888, 2.625, 13.641], [3.83, 9.165, 12.064], [8.524, 6.502, 14.128], [5.251, 8.086, 13.226], [7.899, 3.093, 17.943], [8.575, 9.572, 14.833], [6.642, 4.161, 10.476], [6.064, 1.381, 19.614], [4.384, 4.787, 13.533], [0.679, 8.43, 18.319]]}, "run_times": ["melt and quench of 2 cells with the learned potential PET-MAD, 64 runs (163 atoms): 2,271 to 5,568 s each on 4 vCPUs (AMD EPYC, Intel Xeon).", "r²SCAN relaxation in VASP, 127 runs (163 atoms): 936 to 10,244 s each on 16 vCPUs (AMD EPYC, Intel Xeon).", "HSE06 single point in VASP, 4 runs (163 atoms): 1,462 to 2,427 s each on 16 vCPUs (AMD EPYC, Intel Xeon)."]}